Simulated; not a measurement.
{"series": "desorption of a radical, as the crystal changes (reaction: H* → H(g); face: (110); cover of the other sites: none; other atom's group: nothing)", "what_changes": "the crystal", "about": "These values are gathered from the members' own records, and the series may have further members that aren't given here. A pair of members is compared in the methods that have both. The methods disagree on it if two put it in opposite orders, each by more than any stated margin, and it's otherwise too close to tell if one is within that margin. Signs are counted likewise. A percentage is null where the mean size is within the margin. Agreement between methods doesn't show that they're right.", "quantities": [{"quantity": "the desorption energy, in eV", "methods_and_checks": ["Plane-wave PAW DFT on slabs in the DFT code, with no zero-point terms. A learned potential proposed the structures, r²SCAN+rVV10 converged them, and any other method is a single point on those. Too few measurements were found to check this sort of step. Against the measured barrier to methyl's desorption from GaAs(001), whose face and coverage needn't be ours, r²SCAN+rVV10 was 0.37 eV too low (19% of its size). On the same structures the error was 0.26 eV (13%) in HSE06-D3(BJ), 0.36 eV (18%) in rev-vdW-DF2, 0.74 eV (38%) in RPBE. RPBE has no dispersion term, so can put a state that dispersion binds, as it does a large adsorbed molecule, far too high. The methods' agreement is therefore also counted without it."], "members": [{"member": "AlAs, at a surface Al atom", "r²SCAN+rVV10": 1.65, "HSE06-D3(BJ)": 1.54, "rev-vdW-DF2": 1.72, "RPBE": 1.49}, {"member": "AlSb, at a surface Al atom", "r²SCAN+rVV10": 1.94, "HSE06-D3(BJ)": 1.82, "rev-vdW-DF2": 1.97, "RPBE": 1.77}, {"member": "GaAs, at a surface Ga atom", "r²SCAN+rVV10": 1.65, "HSE06-D3(BJ)": 1.51, "rev-vdW-DF2": 1.67, "RPBE": 1.43}, {"member": "GaP, at a surface Ga atom", "r²SCAN+rVV10": 1.57, "HSE06-D3(BJ)": 1.42, "rev-vdW-DF2": 1.6, "RPBE": 1.33}, {"member": "GaSb, at a surface Ga atom", "note": "The program warned of one of its states in HSE06-D3(BJ).", "r²SCAN+rVV10": 1.82, "HSE06-D3(BJ)": 1.55, "rev-vdW-DF2": 1.93, "RPBE": 1.7}, {"member": "InAs, at a surface In atom", "r²SCAN+rVV10": 1.39, "HSE06-D3(BJ)": 1.28, "rev-vdW-DF2": 1.44, "RPBE": 1.22}, {"member": "InP, at a surface In atom", "r²SCAN+rVV10": 1.36, "HSE06-D3(BJ)": 1.23, "rev-vdW-DF2": 1.4, "RPBE": 1.16}, {"member": "InSb, at a surface In atom", "r²SCAN+rVV10": 1.54, "HSE06-D3(BJ)": 1.43, "rev-vdW-DF2": 1.58, "RPBE": 1.37}], "agreement": {"margin": 0.03, "all methods but RPBE": {"on_each_member's_sign": {"agree": 8, "disagree": 0}, "on_each_pair's_order": {"agree": 24, "disagree": 0, "too_close_to_tell": 4}}, "all methods": {"on_each_member's_sign": {"agree": 8, "disagree": 0}, "on_each_pair's_order": {"agree": 24, "disagree": 0, "too_close_to_tell": 4}}, "HSE06-D3(BJ) against r²SCAN+rVV10": {"on_each_member's_sign": {"agree": 8, "disagree": 0}, "on_each_pair's_order": {"agree": 24, "disagree": 0, "too_close_to_tell": 4}, "mean_difference": -0.142, "mean_absolute_difference_as_percent_of_the_mean_size": 8.8, "mean_absolute_difference_in_changes_between_members_as_percent_of_their_mean_size": 21.5}, "rev-vdW-DF2 against r²SCAN+rVV10": {"on_each_member's_sign": {"agree": 8, "disagree": 0}, "on_each_pair's_order": {"agree": 25, "disagree": 0, "too_close_to_tell": 3}, "mean_difference": 0.0487, "mean_absolute_difference_as_percent_of_the_mean_size": 3.0, "mean_absolute_difference_in_changes_between_members_as_percent_of_their_mean_size": 13.4}, "RPBE against r²SCAN+rVV10": {"on_each_member's_sign": {"agree": 8, "disagree": 0}, "on_each_pair's_order": {"agree": 25, "disagree": 0, "too_close_to_tell": 3}, "mean_difference": -0.181, "mean_absolute_difference_as_percent_of_the_mean_size": 11.2, "mean_absolute_difference_in_changes_between_members_as_percent_of_their_mean_size": 18.6}}}]}